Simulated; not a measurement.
{"formula": "Sc2SnC", "space_group": "P6_3/mmc", "property": "optical response and colour of a metal", "method": {"name": "r²SCAN", "program": "dft", "known_error": "In our tests on 21 metals, its reflectance near 633 nm missed the measured one by 4 percentage points in the median, but by 19 to 28 in copper, TiN and AuAl₂, and in an earlier test by 38 in VN."}, "notes": ["The spectrum is that of independent particles, without local fields or spin–orbit coupling. The free electrons' damping isn't calculated, but taken as 0.1 eV. The transitions between bands are smeared by 0.1 eV, and their lifetimes, which would smooth peaks and dips, are left out.", "The lowest plasmon is taken as the first energy at which ε₁ rises through zero with an ε₂ under 2, or under 5 if that zero is sharp. The strongest peak of energy loss can lie far higher. Over 8 eV ε₁ often grazes zero, so the plasmon can be many eV wide, and another zero could have counted. Its energy hasn't been tested against measurement."], "values": {"unscreened_plasma_energy_of_free_electrons_eV": 4.69, "least_unscreened_plasma_energy_over_polarisations_eV": 1.62, "polarisation_of_plasmon_and_onset": "across c", "lowest_plasmon_eV": 13.92, "interband_onset_eV": 0.57, "reflectance_percent": {"450 nm": 43, "550 nm": 54, "633 nm": 57, "650 nm": 57}, "permittivity_at_633_nm": {"ε1": -3.5, "ε2": 18}, "interband_ε2": {"0.5 eV": 0.83, "0.75 eV": 4.0, "1 eV": 11, "1.25 eV": 18, "1.5 eV": 24, "2 eV": 17, "3 eV": 10, "5 eV": 7.1}, "plasmonic_quality_−ε1/ε2_at_633_nm": 0.19, "colour_CIELAB": {"L*": 78, "a*": -1, "b*": 10, "C*": 10}, "sunlight_absorbed_by_an_opaque_piece_percent": 47, "daylight_through_a_10_nm_film_percent": 29, "width_of_hyperbolic_range_eV": 0.46, "absorption_of_a_small_sphere_in_water_um2_per_um3": {"400 to 700 nm": 18, "700 to 1350 nm": 4.9}, "mean_interband_ε2_from_800_to_2500_nm": 12}, "structure": {"cell": {"a": 3.378, "c": 14.766}, "sites": [["Sc", "4f", "1/3", "2/3", 0.5819], ["Sn", "2c", "1/3", "2/3", 0.25], ["C", "2a", 0, 0, 0]], "relaxed_in": "r²SCAN", "starting_structure": "a calculated one, made by putting other elements into a structure from the Materials Project or the Crystallography Open Database and relaxing it with the learned potential PET-OMat"}, "ground_state": {"method": "r²SCAN", "program": "dft", "energy_above_hull_meV_per_atom": 0, "magnetic_order": "none"}, "notes_on_the_results": {"notes": ["A reflectance is a flat surface's at normal incidence, and the colour is that of its mirror reflection in daylight. They and ε are means over polarisations. The film is free-standing, and the sunlight is AM1.5G. The sphere is far smaller than the wavelength, and a value for a range is a mean over photon energy.", "The crystal is so anisotropic that the film is calculated from the whole tensor of ε, and not from its mean. The film's value is the daylight that passes through flat grains which are much wider than the wavelength, averaged over all their orientations, for unpolarised light that falls face on. A single crystal 10 nm thick would pass 26 to 32%, depending on its orientation. A film whose grains are far smaller than its thickness would pass 30%, by Bruggeman's effective medium. We haven't tested either model of the grains against a measured film, and grains of a size between them can give a value outside both.", "The free electrons' plasma energy is 4.69 eV (5.6 across c and 1.6 along c). The plasmon is given for light polarised across c, where the crystal conducts best. That polarisation's ε₁ first rises through zero at 1.01 eV, but with an ε₂ of 16 that is too damped to count as a plasmon. The lowest zero that is sharp, or has little loss, is the plasmon at 13.92 eV.", "Up to 8 eV, the mean ε₂ of the transitions between bands has local peaks of 25 at 1.6 eV and 13 at 4.2 eV. For light polarised across c, the ε₂ of the transitions between bands first reaches 1 at 0.57 eV. A clear window, in which it stays under 1 just above the plasmon, is looked for only where the plasmon lies under 5 eV.", "At 633 nm, by axis, ε is −11 + 22i across c and 12 + 11i along c. Depending on the polarisation, it reflects 66% across c and 40% along c, a contrast of 27 points by the unrounded values.", "The absorption of a small sphere of it in water has no strong, clear peak between 0.5 and 5 eV, but rises to 70 μm² per μm³ by 5 eV. The sphere's plasmon needs ε₁ near −3.5 and a small ε₂.", "From 0.40 eV to 0.86 eV the crystal is hyperbolic: ε₁ is negative for one polarisation and positive for another, and in both larger in size than ε₂. The loss matters least at 0.55 eV, where ε is −77 + 19i across c and 13 + 3.0i along c. Its lower end is set by the positive ε₁, and just beyond it ε is 3.5 + 4.4i along c. Its upper end is set by the negative ε₁, and just beyond it ε is −11 + 12i across c."]}, "run_times": {"this_property": ["r²SCAN single point with independent-particle optics (8 atoms, 507 k-points, 106 bands, k·p interpolation between the k-points): 66 s on 4 vCPUs (AMD EPYC)."]}}